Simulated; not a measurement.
{"formula": "HfNBr", "space_group": "R-3m", "property": "one free layer's structure and bands, and the energy to peel it off the crystal", "method": {"name": "r²SCAN+rVV10, with HSE06 for the gap that is marked so", "program": "dft", "known_error": "In our tests its exfoliation energies lay within the wide scatter of measurements for three crystals and 35% under the one measurement for a fourth, the gaps of 11 monolayers were on average a fifth narrower than tunnelling spectra give on a substrate (which itself narrows them), and the ionisation energies of three dichalcogenides were within 0.15 eV of the usual values on a substrate, so that with the narrow gaps their affinities came out 0.4 to 0.6 eV too large, while wide-gap BN's ionisation energy was 1.5 eV too small. Those tests were all without HSE06."}, "notes": ["Here k is in the reciprocal vectors of the layer's cell.", "The layer's other figures leave out spin–orbit coupling.", "The shortest contact between the crystal's layers is Br–Br.", "The layer was relaxed with about 14 Å of vacuum between its images, keeping its symmetry, and wasn't tested for distortions or unstable vibrations. Its cell is converged to about 0.3% by its stress, with any steps made between relaxations in fixed cells.", "The space group and the ground state are the bulk crystal's, as are the sizes of the errors in the later notes, though their warnings about the method hold for the layer too.", "The remaining notes are on the crystal's structure and ground state.", "The gap in r²SCAN+rVV10 is typically 20 to 30% too narrow, by our tests."], "caution": "Some of these results are doubtful; see the notes after them.", "structure": {"free_layer": {"layer_group_in_its_standard_setting": "p-3m1", "cell": {"a": 3.603, "b": 3.603, "gamma": 120.0}, "columns": ["element", "x", "y", "height_Å"], "atoms": [["Hf", 0.3333, 0.6667, -1.291], ["Hf", 0.6667, 0.3333, 1.291], ["N", 0.6667, 0.3333, -0.861], ["N", 0.3333, 0.6667, 0.861], ["Br", 0.0, 0.0, -3.265], ["Br", 0.0, 0.0, 3.265]], "relaxed_in": "r²SCAN+rVV10"}, "bulk_crystal": {"cell": {"a": 3.603, "c": 29.341}, "sites": [["Hf", "6c", 0, 0, 0.2107], ["N", "6c", 0, 0, 0.1373], ["Br", "6c", 0, 0, 0.3887]], "relaxed_in": "r²SCAN+rVV10", "starting_structure": "a calculated one from the Materials Project"}}, "values": {"exfoliation_energy_meV_per_Å2": 16.9, "exfoliation_energy_meV_per_atom": 32, "layer_band_gap_eV": 2.33, "layer_gap_is_direct": false, "layer_least_direct_gap_eV": 2.75, "layer_valence_top_at": "a point near k = (0.06, 0.03)", "layer_conduction_bottom_at": "K", "layer_band_gap_hse06_eV": 3.02, "layer_band_gap_with_spin_orbit_eV": 2.3, "layer_ionisation_energy_eV": 6.55, "layer_electron_affinity_eV": 4.22, "layer_magnetic_order": "none", "layer_thickness_between_outermost_nuclei_Å": 6.53, "layer_strain_when_freed_percent": 0.0, "layer_spacing_in_the_crystal_Å": 9.78, "shortest_contact_between_layers_Å": 3.86}, "ground_state": {"method": "r²SCAN+rVV10", "program": "dft", "energy_above_hull_meV_per_atom": 0, "magnetic_order": "none"}, "notes_on_the_results": {"notes": ["Where the edges lie is less sure than the gap, since other valleys may come close.", "In HSE06, by the DFT code, at the same positions and without spin–orbit coupling, the layer's gap is 3.02 eV, indirect by 0.47 eV. The crystal's gap in HSE06 is 2.79 eV.", "In the DFT code's r²SCAN+rVV10, the layer's gap is 2.30 eV with spin–orbit coupling and 2.33 eV without."]}, "run_times": {"this_property": ["r²SCAN+rVV10 single point, 6 runs (6 atoms): from 6 s (49 k-points, cell with vacuum) to 15 s (147 k-points) on 4 vCPUs (AMD EPYC), summing to 49 s.", "r²SCAN+rVV10 relaxation in a fixed cell, 2 runs (6 atoms, 49 k-points, cell with vacuum): 7 s (2 steps) and 11 s (5 steps) on 4 vCPUs (AMD EPYC).", "r²SCAN+rVV10 single point with band energies, 4 runs (6 atoms, 49 k-points, cell with vacuum): from 10 s (bands at 38 k-points) to 15 s (bands at 39 k-points) on 4 vCPUs (AMD EPYC), summing to 49 s.", "HSE06 single point with band energies, 2 runs (6 atoms): 18 s (100 k-points, bands at 1 k-point) and 33 s (98 k-points, bands at 3 k-points, cell with vacuum) on 16 vCPUs (AMD EPYC).", "r²SCAN+rVV10+SOC single point with band energies (6 atoms, 36 k-points, bands at 12 k-points, cell with vacuum): 9 s on 16 vCPUs (AMD EPYC).", "Together these used 24 vCPU-minutes."]}}